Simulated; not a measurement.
{"formula": "AmTe2O5Br", "space_group": "I4/mmm", "property": "electric field gradients and quadrupole couplings", "method": {"name": "r²SCAN+rVV10", "program": "dft", "known_error": "In our tests on 74 crystals, none a known magnet or with a U, 83 quadrupole couplings lay typically 10% from the measured ones, but small ones can be far off, and in four salts with nearly degenerate d orbitals Fe's Mössbauer splittings were mostly 1.6 to 3 times too large."}, "notes": ["The gradients are for atoms at rest. Vzz is the tensor's principal value of largest size. A coupling is the size of eQVzz/h, for the isotope's tabulated quadrupole moment Q (Stone, IAEA, INDC(NDS)-0833, 2021). A site's number counts its element's sites in the structure's order.", "Spin–orbit coupling is left out, which can move the gradients at and beside Am and Te. In our tests it moved some heavy elements' by next to nothing, and Bi's in Bi₂Se₃ by over half.", "The gradients are those of the magnetic state, whose order, uneven filling of the orbitals or slight distortion can give a site a gradient or an asymmetry that the structure's symmetry forbids. Where it makes a site's atoms differ, the largest is given. An NQR line leaves out the hyperfine field of that order, which would split it.", "The remaining notes are on the crystal's structure and ground state.", "Nearly all the compounds of Am from which the hull is built are copies of like elements' compounds, so a missing competing phase is likelier than usual.", "A partly filled 5f shell has several states in r²SCAN, and a calculation can end in one that is up to 0.1 eV per atom above the lowest, with another gap and another ranking of the magnetic orders. In our tests against measurement, r²SCAN bound trivalent americium too weakly, by about 0.8 eV for each Am atom, and tetravalent by 0.4. So it can make americium divalent where it really isn't.", "The ground state's moments on americium are the spins alone, without the orbital moments that spin–orbit coupling brings. In trivalent americium, the usual kind, the orbital moment cancels the spin, so americium may really have no moment.", "r²SCAN puts the filled 5f levels of americium too high and the empty ones too low, so the real gap may be much wider than r²SCAN's, as it was by 1.5 to 2 eV in our tests of three dioxides.", "The ground state's two gaps alone don't show whether spin–orbit coupling has inverted the bands.", "With spin–orbit coupling a gap in r²SCAN+rVV10 is usually too narrow, unless the bands are inverted, so it needn't be nearer the real one than the gap without.", "r²SCAN+rVV10 can choose the wrong magnetic order, or give one to a crystal that really has none."], "values": {"sites": {"Am": {"Vzz_1e21_V_per_m2": null}, "Te1": {"Vzz_1e21_V_per_m2": -35.6, "asymmetry": 0.0}, "Te2": {"Vzz_1e21_V_per_m2": -57.7, "asymmetry": 0.0}, "Br": {"Vzz_1e21_V_per_m2": -6.74, "asymmetry": 0.24, "Vzz_axis": "at right angles to c", "isotope": "79Br", "quadrupole_coupling_size_MHz": 50.3, "highest_NQR_line_MHz": 25.4}, "O1": {"Vzz_1e21_V_per_m2": 10.5, "asymmetry": 0.0, "isotope": "17O", "quadrupole_coupling_size_MHz": 6.53, "highest_NQR_line_MHz": 1.96}, "O2": {"Vzz_1e21_V_per_m2": 9.74, "asymmetry": 0.57, "isotope": "17O", "quadrupole_coupling_size_MHz": 6.03, "highest_NQR_line_MHz": 1.71}}}, "structure": {"cell": {"a": 5.397, "c": 18.525}, "sites": [["Am", "4d", 0, 0.5, 0.25], ["Te", "4e", 0, 0, 0.1055], ["Te", "4e", 0, 0, 0.3727], ["Br", "4c", 0, 0.5, 0], ["O", "4e", 0, 0, 0.2695], ["O", "16m", 0.2329, 0.2329, 0.1574]], "relaxed_in": "r²SCAN+rVV10", "starting_structure": "a guess, made by putting other elements into another crystal's structure, with its cell estimated from like compounds, by learned potentials and a fit to DFT's volumes"}, "ground_state": {"method": "r²SCAN+rVV10", "program": "dft", "energy_above_hull_meV_per_atom": 0, "magnetic_order": "antiferromagnetic"}, "notes_on_the_results": {"notes": ["In 10²¹ V/m², Vzz comes out as −8.22 (asymmetry 0.00) at Am. That isn't given as a value, since the f shell may be partly filled, and this calculation can't be relied on for which of its orbitals are filled.", "By Löwdin's projections, Br's p orbital along the axis of Vzz holds 1.91 electrons, and the two across it 1.84 each on average. These counts move charge from anions to cations, so they compare only between sites with like neighbours, and to about 0.03 electron. In our tests an imbalance of under 0.2 electron followed the gradient poorly."]}, "run_times": {"this_property": ["r²SCAN+rVV10 single point with electric field gradients (18 atoms, 147 k-points, spin-polarised): 63 s on 16 vCPUs (Intel Xeon).", "r²SCAN+rVV10 single point (18 atoms, 147 k-points, spin-polarised): 44 s on 16 vCPUs (Intel Xeon).", "Together these used 29 vCPU-minutes."]}}